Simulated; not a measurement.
{"formula": "Ce3AlN", "space_group": "Pm-3m", "property": "surface energy and work function", "of": {"face": "(1 0 0)", "terminations": ["Ce2N, with CeAl at 2.46 Å beneath it as cut", "CeAl, with Ce2N at 2.46 Å beneath it as cut"]}, "method": {"name": "r²SCAN on a slab", "program": "dft", "known_error": "In our r²SCAN tests on four faces of Fe and Ni, work functions were 0.25 to 1.0 eV too low, and Fe's mean surface energy matched measurement; other magnets' are untested."}, "notes": ["The slab was started in the crystal's magnetic order, and no other was tried at the face.", "Its f electrons can settle in other orbitals than the crystal's, which isn't checked directly. In our tests that moved a metal's surface energy by about 0.1 J/m², and made an oxide's far too high.", "The surface stress is rough: in our test on one face of a metal, it went from 0.8 to 1.9 N/m with the mesh and the thickness.", "The moments are sizes, for each element's outermost atoms, however deep those lie. Each is within a sphere whose radius is about 0.4 of its atom's shortest bond, so a change in that bond at the face changes the value by that alone.", "The cut breaks 16.6 Ce–Al (3.47 Å), 16.6 Ce–Ce (3.47 Å) and 4.1 Ce–N (2.46 Å) bonds per nm², for the two new faces together.", "The slab's two sides differ, so its energy and stress are their means, and any pair of numbers is in the order of the terminations.", "The slab is bare and stoichiometric. A learned potential (PET-OMat) chose its cut and starting positions, from which r²SCAN relaxed it, with its middle held. A reconstruction may have been missed, and no other thickness was tried.", "The remaining notes are on the crystal's structure and ground state.", "r²SCAN leaves the 4f electron of trivalent Ce at the Fermi level, which can make an insulator a metal. A partly filled 4f shell has several states in r²SCAN, and a calculation can end in one that is up to 0.1 eV per atom above the lowest.", "r²SCAN can give a metal moments that are too large, or that the real one lacks, and can choose the wrong order."], "caution": "Some of these results are doubtful; see the notes after them.", "structure": {"cell": {"a": 4.912}, "sites": [["Ce", "3c", 0, 0.5, 0.5], ["Al", "1a", 0, 0, 0], ["N", "1b", 0.5, 0.5, 0.5]], "relaxed_in": "r²SCAN", "starting_structure": "a calculated one from the Materials Project", "slab": {"atoms": 15, "thickness_A": 14.7, "surface_cell": {"a": 4.91, "b": 4.91, "gamma": 90.0}}}, "values": {"mean_surface_energy_J_per_m2": 0.94, "work_function_eV": [2.61, 2.51], "mean_tensile_surface_stress_averaged_over_directions_N_per_m": 0.7, "outer_atoms_move_out_from_slab_middle_A": [{"Ce": 0.04, "N": -0.04}, {"Ce": 0.0, "Al": -0.42}], "moment_within_spheres_of_topmost_atoms_μB": [{"Ce": 0.98}, {"Ce": 0.98}], "their_moment_within_spheres_in_the_crystal_μB": [{"Ce": 0.77}, {"Ce": 0.77}]}, "ground_state": {"method": "r²SCAN", "program": "dft", "energy_above_hull_meV_per_atom": 0, "magnetic_order": "ferromagnetic", "kind_of_order_is_decided_in_this_method": false}, "notes_on_the_results": {"notes": ["Those differ slightly, which adds to the error of any difference between the runs, and can by itself fail a check.", "The final run lies 0.04 J/m² below the end of the relaxation, so it may be in another state of its spins or orbitals, in which the atoms weren't relaxed.", "The remaining notes are on the crystal's structure and ground state.", "The magnetic order is undecided, since the lowest states are too close to rank with confidence."]}, "run_times": {"this_property": ["The learned potential PET-OMat, first guess at the structure, which DFT may not use (5 atoms): 12 s on 4 vCPUs (Intel Xeon).", "The learned potential PET-OMat, screening and relaxations of candidate slabs, 3 runs (at most 96 atoms): from 44 s (1 face) to 1.7 min (7 faces) on 16 vCPUs (AMD EPYC), summing to 3.1 min.", "r²SCAN relaxation in a fixed cell, 4 runs (spin-polarised, cell with vacuum): from 2.3 min (15 atoms, 64 k-points, 4 steps) to 41 min (15 atoms, 48 k-points, 5 steps) on 16 vCPUs (AMD EPYC), summing to 92 min.", "r²SCAN relaxation in a fixed cell (40 atoms, 18 k-points, spin-polarised, cell with vacuum, 7 steps): 3.9 h on 32 vCPUs (AMD EPYC).", "r²SCAN single point, 3 runs (spin-polarised, cell with vacuum): from 3.2 min (15 atoms, 121 k-points) to 20 min (15 atoms, 88 k-points) on 16 vCPUs (AMD EPYC), summing to 40 min.", "r²SCAN single point, 2 runs (spin-polarised, cell with vacuum): 61 min (30 atoms, 48 k-points) and 1.9 h (40 atoms, 40 k-points) on 32 vCPUs (Intel Xeon).", "r²SCAN single point, 3 runs (5 atoms, spin-polarised): from 37 s (1,694 k-points) to 2.0 min (1,472 k-points) on 4 vCPUs (AMD EPYC), summing to 4.2 min.", "r²SCAN single point, 2 runs (10 atoms, spin-polarised): 58 s (912 k-points) and 1.7 min (920 k-points) on 16 vCPUs (AMD EPYC).", "r²SCAN relaxation in a fixed cell, with its SCF unconverged, 2 runs (spin-polarised, cell with vacuum): 11 min (15 atoms, 48 k-points) and 17 min (40 atoms, 18 k-points) on 16 vCPUs (AMD EPYC).", "r²SCAN single point, with its SCF unconverged, 2 runs (spin-polarised, cell with vacuum): 11 min (30 atoms, 48 k-points) and 40 min (40 atoms, 40 k-points) on 16 vCPUs (AMD EPYC).", "r²SCAN single point, stopped by an error (20 atoms, 64 k-points, spin-polarised, cell with vacuum): 16 min on 16 vCPUs (AMD EPYC).", "Together these used 279 vCPU-hours.", "These runs were for 5 cuts of its faces together."]}}